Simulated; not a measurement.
{"formula": "Hf3PtAl3Ge2", "space_group": "P-62m", "property": "orbital make-up of the electronic states", "method": {"name": "r²SCAN, with Löwdin's projections of the states", "program": "our DFT code", "known_error": "In our tests on 61 crystals, our DFT code and VASP agreed within 0.05 eV on a centre and 1 point on a share nine times in ten, but another choice of orbitals often changes a share by 10 to 60% of itself, and typically moves a centre by 0.1 eV, or by 0.3 for an early metal's d and 0.7 for a metal's p."}, "notes": ["Our DFT code projects the states on free atoms' orbitals, made orthogonal by Löwdin's method, and our own script averages over energy, so counts and shares are approximate.", "A shell's centre is the mean energy of the middle 80% of its filled states, over all its element's atoms, and its marks are the means around their 10% and 90% points. Its count includes its share of the bonds, so a formally empty shell has one too.", "Energies are from the Fermi level, and states are counted down to −12 eV, or −17 for Hf 5d, Al 3p, Ge 4s and Ge 4p. A shell may have gaps between its marks, so its centre is a mean and needn't be a level. Weight in a distant band can pull a mark far out, and the centre too.", "Densities of states are of both spins, and are converged to about 5%, except beside narrow peaks and in dips. Those at the Fermi level are averaged over about 0.1 eV, so beside a steep edge they take in its tail.", "The rest of the states lies in shells that aren't named, such as most elements' outer s, or in no orbital, as between the atoms. Most metals' empty p shells aren't projected on, so their neighbours' counts and shares take in part of that weight.", "These states are calculated without spin–orbit coupling, which would split Hf 5d and Pt 5d."], "structure": {"cell": {"a": 6.796, "c": 3.865}, "sites": [["Hf", "3f", 0.4038, 0, 0], ["Pt", "1a", 0, 0, 0], ["Al", "3g", 0.7548, 0, 0.5], ["Ge", "2d", "1/3", "2/3", 0.5]], "relaxed_in": "r²SCAN", "starting_structure": "a calculated one from the Alexandria database"}, "values": {"filled_shells": {"Hf 5d": {"electrons_per_atom": 3.2, "centre_eV": -2.76, "lower_mark_eV": -7.3, "upper_mark_eV": -0.3}, "Pt 5d": {"electrons_per_atom": 8.9, "centre_eV": -5.07, "lower_mark_eV": -6.5, "upper_mark_eV": -3.0}, "Al 3p": {"electrons_per_atom": 2.2, "centre_eV": -4.43, "lower_mark_eV": -9.5, "upper_mark_eV": -0.9}, "Ge 4s": {"electrons_per_atom": 1.2, "centre_eV": -9.96, "lower_mark_eV": -11.5, "upper_mark_eV": -5.6}, "Ge 4p": {"electrons_per_atom": 3.0, "centre_eV": -4.04, "lower_mark_eV": -7.0, "upper_mark_eV": -1.9}}, "states_at_the_fermi_level_per_eV_per_atom": 0.56, "mean_states_per_eV_per_atom_in_ranges_from_the_fermi_level": {"−1.5 to 0 eV": 0.39, "−0.3 to 0 eV": 0.69, "0 to 0.3 eV": 0.61, "0 to 1.5 eV": 0.46}, "shares_at_the_fermi_level_percent": {"Hf 5d": 65, "Al 3p": 12, "Pt 5d": 7, "Ge 4p": 5, "the rest": 10}, "states_at_the_fermi_level_per_eV_per_atom_of_its_element": {"Hf 5d": 1.11, "Pt 5d": 0.38, "Al 3p": 0.2, "Ge 4s": 0.012, "Ge 4p": 0.13}}, "ground_state": {"method": "r²SCAN", "program": "our DFT code", "energy_above_hull_meV_per_atom": 93, "magnetic_order": "none"}, "notes_on_the_results": {"notes": ["Within 1.5 eV of the Fermi level the density of states, per eV and atom and averaged over about 0.1 eV, is highest (0.78) at the upper end of that range. Within 1.5 eV of the Fermi level it is lowest (0.20) at −1.45 eV."]}, "run_times": {"this_property": ["Our DFT code, r²SCAN single point with density of states (9 atoms, 324 k-points, 2,057-point k-mesh for the density of states): 66 s on 4 vCPUs (AMD EPYC)."]}}